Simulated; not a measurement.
{"material": "amorphous Ge₄₃As₁₇Se₄₀", "nominal_atomic_percent": {"As": 17.0, "Ge": 43.0, "Se": 40.0}, "how_its_cells_were_made": "A learned potential (a NEP) cooled 6 melts of about 100 atoms (starting temperature 1200 K) at 0.7 K/ps, under 0.3 GPa, and another, PET-MAD, annealed them. VASP, in r²SCAN+rVV10 without spin, then relaxed each glass's atoms and volume at 0 K. The melts were cooled under a load, which was chosen to bring six trial glasses near their measured densities. So fast a quench leaves more disorder than a real glass has, and the composition may really crystallise or unmix.", "cell": "Number 1 of 6. One cell's values scatter about the glass's.", "atoms_in_the_cell": {"As": 16, "Ge": 42, "Se": 39}, "structure": {"method": "A learned potential's quench, last relaxed in r²SCAN+rVV10 by our DFT code.", "cubic_cell_side_angstrom": 13.736, "positions_angstrom": {"As": [[3.52, 7.61, 10.63], [8.1, 2.82, 0.65], [9.07, 7.73, 12.86], [4.72, 5.59, 9.82], [1.99, 4.86, 12.76], [1.31, 8.56, 13.33], [2.38, 2.29, 7.59], [6.32, 8.02, 2.38], [6.84, 1.52, 12.75], [0.15, 12.84, 6.5], [7.56, 6.98, 11.05], [1.38, 4.37, 8.46], [0.39, 9.61, 3.63], [3.24, 6.97, 13.04], [6.09, 5.15, 11.81], [2.8, 10.13, 4.05]], "Ge": [[11.46, 12.72, 5.99], [3.29, 1.86, 11.06], [2.2, 9.16, 6.22], [6.59, 12.34, 11.59], [4.79, 13.18, 3.85], [3.15, 11.93, 12.48], [11.81, 5.3, 6.34], [6.55, 1.41, 8.94], [10.4, 11.28, 2.81], [0.96, 1.18, 11.78], [7.97, 10.98, 2.37], [2.81, 4.2, 10.47], [8.97, 6.68, 4.5], [12.93, 3.72, 9.4], [8.53, 12.29, 7.9], [8.35, 1.49, 4.44], [8.66, 0.81, 2.02], [0.55, 10.58, 7.41], [4.16, 8.09, 3.6], [1.69, 13.24, 4.55], [1.31, 12.96, 1.49], [4.46, 1.89, 13.15], [11.08, 13.68, 2.03], [7.36, 6.55, 6.47], [1.34, 0.21, 8.55], [1.93, 1.96, 5.17], [5.0, 1.27, 6.44], [1.96, 5.63, 4.94], [8.74, 9.92, 9.06], [13.08, 1.98, 13.49], [11.5, 5.62, 10.7], [9.74, 9.66, 11.36], [7.8, 9.6, 0.26], [5.0, 7.2, 5.81], [13.19, 9.07, 9.95], [8.36, 7.5, 8.6], [10.04, 2.67, 12.84], [7.04, 3.05, 10.84], [0.65, 7.79, 1.93], [5.71, 8.63, 11.13], [11.47, 7.93, 3.77], [8.91, 2.92, 6.54]], "Se": [[6.92, 9.62, 4.1], [3.82, 13.62, 0.53], [11.88, 3.1, 7.35], [4.48, 0.2, 9.84], [2.52, 10.36, 0.67], [1.37, 10.46, 9.66], [8.85, 11.47, 12.72], [10.57, 6.57, 8.44], [13.2, 11.51, 2.56], [0.67, 12.7, 12.6], [2.62, 6.41, 2.69], [12.27, 9.34, 7.75], [6.38, 10.44, 9.69], [10.77, 13.17, 8.16], [4.13, 8.68, 7.49], [3.66, 3.79, 0.55], [12.01, 10.24, 11.65], [9.42, 3.28, 10.61], [5.51, 9.6, 13.26], [8.19, 13.57, 10.08], [6.89, 13.46, 5.32], [4.23, 2.01, 4.09], [10.37, 10.76, 5.21], [6.97, 4.31, 7.13], [0.01, 6.85, 10.52], [0.64, 3.8, 4.29], [11.9, 4.07, 13.46], [6.83, 12.98, 1.64], [0.13, 1.45, 1.89], [3.97, 5.03, 5.98], [10.9, 0.81, 4.53], [10.0, 4.45, 4.78], [12.67, 6.23, 2.33], [11.21, 0.55, 12.85], [0.68, 7.27, 6.04], [13.17, 1.27, 9.9], [10.76, 9.11, 1.75], [3.58, 12.85, 6.23], [7.11, 5.87, 3.1]]}}, "density": {"method": "The volume that VASP's r²SCAN+rVV10 gave after the learned potential's quench.", "known_error": "It was about 4% under the measured density in 32 chalcogenide glasses and films.", "g_per_cm3": 4.7}, "thermal_conductivity": {"method": "Calculated by the harmonic theory of Allen and Feldman, in r²SCAN+rVV10 without spin, by our plane-wave PAW DFT code. That relaxed the cell's atoms again at its volume, to 0.003 eV/Å, and found its force constants by perturbation theory, at 300 eV and Γ. They were interpolated to 4×4×4 wavevectors, with the long-ranged forces of the Born charges. A mode's diffusivity sums its couplings to the others by the heat flux, and we gave that sum's delta function a Gaussian's standard deviation of 0.45 meV, which is four spacings of the lower half of the modes. The modes have Bose–Einstein statistics, and the structure is frozen at every temperature. Anharmonicity, the long free paths of sound waves, any electrons' heat and a film's interfaces are left out.", "known_error": "It usually reads low, and it failed its check on changes. For about 35 chalcogenide glasses and films at room temperature, it gave a median of about 0.75 of the measured value, and 0.6 to 1.15 for eight in ten. Most bulk selenides read about 0.7, as did Ge₂Sb₂Te₅, the best-measured film, while one laboratory's films and two Te-rich glasses mostly read high. It followed the changes among bulk Ge–Ga–Se glasses, but among like tellurides it did worse than assuming none. Other temperatures are unchecked, and many such glasses soften or crystallise below 600 K.", "at_300_k_w_per_m_k": 0.2, "along_x_y_and_z_at_300_k_w_per_m_k": [0.234, 0.204, 0.163], "by_temperature_w_per_m_k": {"100 K": 0.176, "150 K": 0.19, "200 K": 0.196, "250 K": 0.199, "300 K": 0.2, "400 K": 0.202, "500 K": 0.203, "600 K": 0.203}}, "dielectric_response": {"method": "Perturbation theory in r²SCAN+rVV10 by our DFT code, on one shifted k-point, with the ions' part from the harmonic modes at Γ. One soft mode can dominate that part in a cell.", "known_error": "These weren't checked against measurements, and defect levels in a quenched cell's gap can inflate them. In 99 chalcogenide cells the electronic constant was a median 6% above that of a method in VASP, and the static one 9%. In this cell, the program warned that the k-points may be too few for this response.", "electronic_dielectric_constant": 13.4, "static_dielectric_constant": 21.5, "mean_born_charges_e": {"As": -0.3, "Ge": 1.9, "Se": -1.92}}, "run_times": ["r²SCAN+rVV10 relaxation, perturbation theory with a field and Allen–Feldman sums in our DFT code (97 atoms): 1,085 s on 16 vCPUs (Intel Xeon)."]}